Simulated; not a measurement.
{"formula": "AcScPuO6", "space_group": "P-31c", "property": "magnetic ground state among collinear orders", "method": {"name": "r²SCAN+U (U = 1 eV on Pu)", "program": "dft", "known_error": "Our tests don't give its error for the magnetic order of a compound of Np or Pu, and it can choose the wrong order, or give one to a crystal that really has none."}, "notes": ["The moments are spins alone, and a site's is that within a sphere whose radius is about 0.4 of its atom's shortest bond.", "The values with spin–orbit coupling rest on a further run, with no atom moved and the spins started along c. All the others leave it out. A small change in an actinide's spin doesn't show that the coupling matters little.", "The moments on plutonium are the spins alone, without the orbital moment, which opposes the spin and is usually as large or larger. The real moments on plutonium, and their order, may be quite different, or they may vanish.", "With spin–orbit coupling a gap in r²SCAN+U is usually too narrow, so it needn't be nearer the real one than the gap without."], "caution": "Some of these results are doubtful; see the notes after them.", "values": {"magnetic_order": "ferromagnetic", "kind_of_order_is_decided_in_this_method": false, "net_moment_μB_per_formula_unit": 2.0, "magnetisation_T": 0.17, "site_moments_μB": {"Pu": 2.12, "O": -0.08}, "with_spin_orbit": {"sizes_of_spin_moments_μB": {"Pu": 1.96}, "net_spin_moment_μB_per_formula_unit": 1.92}, "without_it_on_the_same_k_points": {"sizes_of_spin_moments_μB": {"Pu": 2.12}, "net_spin_moment_μB_per_formula_unit": 2.0}, "list_of_orders": [{"order": "parallel spins", "energy_meV_per_magnetic_atom": 0}, {"order": "spins opposed in none of the Pu–Pu pairs at 5.55 Å and half at 6.18 Å", "energy_meV_per_magnetic_atom": 0.3}, {"order": "spins opposed in none of the Pu–Pu pairs at 5.55 Å and all at 6.18 Å", "energy_meV_per_magnetic_atom": 0.6}, {"order": "spins opposed in 2/3 of the Pu–Pu pairs at 5.55 Å and 2/3 at 6.18 Å", "energy_meV_per_magnetic_atom": 3.9}]}, "structure": {"cell": {"a": 5.551, "c": 10.563}, "sites": [["Sc", "2c", "1/3", "2/3", 0.25], ["Ac", "2b", 0, 0, 0], ["Pu", "2d", "2/3", "1/3", 0.25], ["O", "12i", 0.0067, 0.3722, 0.6438]], "relaxed_in": "r²SCAN+U (U = 1 eV on Pu)", "starting_structure": "a calculated one from the Alexandria database"}, "ground_state": {"method": "r²SCAN+U", "program": "dft", "energy_above_hull_meV_per_atom": 65}, "notes_on_the_results": {"notes": ["By their coarse meshes of k-points, the list's energies can be several meV off.", "The magnetic order is undecided, since the lowest states are too close to rank with confidence. One of them has opposed spins and no net moment, and the values are for another.", "This is the lowest state found from seven collinear starts. The list's distances and energies, per Pu, are from rougher runs with fewer k-points, on the structure relaxed from parallel spins. With the full k-points, and relaxed only where that promised a gain, the best other state lies 0.3 meV per Pu higher. The gap depends on the order: in r²SCAN+U and on the same k-points, another state, with opposed spins and no net moment, has a gap that is 0.07 eV wider. In the rougher runs, an opposed order at +0.6 meV per Pu has a gap in r²SCAN+U that is 0.13 eV wider than parallel spins'. The list leaves out further states, from +3.9 up.", "The electrons with a U may settle in several states, and this is the lowest that a search found in this cell."]}}